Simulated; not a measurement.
{"formula": "Ba4Ru3O10", "space_group": "Cmce", "property": "surface energy and band edges", "of": {"face": "(0 0 1)", "termination": "half a plane of O, with RuO2 at 1.32 Å beneath it as cut"}, "method": {"name": "r²SCAN on a slab, with HSE06 for the band edges that are marked so", "program": "dft", "known_error": "Magnets with a gap are untested, and on ten faces of other crystals ionisation energies were on average 0.8 eV too low in r²SCAN and 0.4 eV off in HSE06, and up to 1.7 and 1.1 too low."}, "notes": ["The slab was started in the crystal's magnetic order, and no other was tried at the face.", "The moments are sizes, for each element's outermost atoms, however deep those lie. Each is within a sphere whose radius is about 0.4 of its atom's shortest bond, so a change in that bond at the face changes the value by that alone.", "The cut leaves half of one plane on each side, and a face that ends in a whole plane can have very different values.", "The cut breaks 20.9 Ba–O (2.73 to 3.18 Å) and 5.2 Ru–O (1.96 Å) bonds per nm², for the two new faces together.", "The slab's atoms weren't shaken in DFT, so any distortion that orders the orbitals at the face may have been missed. In our tests with a U on six faces whose ions have a choice of orbitals, shaking lowered two surface energies, by 12 and 23%.", "The slab is bare and stoichiometric. A learned potential (PET-OMat) chose its cut and starting positions, from which r²SCAN relaxed it, with its middle held. A reconstruction may have been missed.", "The remaining notes are on the crystal's structure and ground state.", "r²SCAN can choose the wrong magnetic order, or give one to a crystal that really has none."], "caution": "The crystal's structure or ground state is in some doubt; see the notes after the results.", "structure": {"cell": {"a": 5.779, "b": 13.271, "c": 13.104}, "sites": [["Ba", "8f", 0, 0.0352, 0.3619], ["Ba", "8f", 0, 0.2385, 0.111], ["Ru", "4a", 0, 0, 0], ["Ru", "8f", 0, 0.1241, 0.8509], ["O", "8e", 0.25, 0.3776, 0.25], ["O", "8f", 0, 0.0338, 0.1533], ["O", "8f", 0, 0.2319, 0.3537], ["O", "16g", 0.2295, 0.1114, 0.9638]], "relaxed_in": "r²SCAN", "starting_structure": "a calculated one from the Materials Project", "slab": {"atoms": 68, "thickness_A": 26.2, "surface_cell": {"a": 5.78, "b": 7.24, "gamma": 66.5}}}, "values": {"surface_energy_J_per_m2": 0.9, "ionisation_energy_eV": 4.3, "electron_affinity_eV": 3.86, "ionisation_energy_hse06_eV": 5.19, "electron_affinity_hse06_eV": 3.6, "gap_at_face_eV": 0.44, "tensile_surface_stress_averaged_over_directions_N_per_m": 0.6, "outer_atoms_move_out_from_slab_middle_A": {"O": -0.23}, "moment_within_spheres_of_topmost_atoms_μB": {"Ru": 1.04}, "their_moment_within_spheres_in_the_crystal_μB": {"Ru": 1.08}}, "ground_state": {"method": "r²SCAN", "program": "dft", "energy_above_hull_meV_per_atom": 0, "magnetic_order": "antiferromagnetic"}, "notes_on_the_results": {"notes": ["The remaining notes are on the crystal's structure and ground state.", "Without a U, the gap in r²SCAN of a compound with moments on an open d shell can be several times too narrow.", "The ground state leaves out spin–orbit coupling, which is strong on Ru, and can change or remove the moments, and with them the order and any gap."]}, "run_times": {"this_property": ["The learned potential PET-OMat, first guess at the structure, which DFT may not use (34 atoms): 13 s on 4 vCPUs (AMD EPYC).", "The learned potential PET-OMat, screening and relaxations of candidate slabs, 4 runs: from 61 s (at most 96 atoms, 1 face) to 5.8 min (at most 200 atoms, 10 faces) on 16 vCPUs, summing to 11 min.", "r²SCAN relaxation in a fixed cell, 5 runs (spin-polarised, cell with vacuum): from 11 min (34 atoms, 16 k-points, 8 steps) to 83 min (102 atoms, 8 k-points, 10 steps) on 16 vCPUs (AMD EPYC), summing to 3.5 h.", "r²SCAN relaxation in a fixed cell (68 atoms, 8 k-points, spin-polarised, cell with vacuum, 12 steps): 1.8 h on 32 vCPUs (AMD EPYC).", "r²SCAN single point, 12 runs (spin-polarised): from 82 s (34 atoms, 9 k-points, cell with vacuum) to 22 min (102 atoms, 10 k-points, cell with vacuum) on 16 vCPUs, summing to 81 min.", "r²SCAN single point (102 atoms, 10 k-points, spin-polarised, cell with vacuum): 2.0 h on 32 vCPUs (Intel Xeon).", "r²SCAN single point with band energies, 5 runs (spin-polarised): from 33 s (34 atoms, 24 k-points, bands at 1 k-point) to 46 min (102 atoms, 10 k-points, bands at 22 k-points, cell with vacuum) on 16 vCPUs, summing to 1.7 h.", "HSE06 single point with band energies (34 atoms, 24 k-points, bands at 4 k-points, spin-polarised): 11 min on 32 vCPUs (Intel Xeon).", "HSE06 single point, 2 runs (68 atoms, 6 k-points, spin-polarised, cell with vacuum): 1.9 to 2.2 h each on 32 vCPUs (AMD EPYC).", "HSE06 single point (34 atoms, 9 k-points, spin-polarised, cell with vacuum): 34 min on 16 vCPUs (AMD EPYC).", "r²SCAN single point, with its SCF unconverged (102 atoms, 10 k-points, spin-polarised, cell with vacuum): 58 min on 16 vCPUs (AMD EPYC).", "r²SCAN relaxation in a fixed cell, with its SCF unconverged (68 atoms, 8 k-points, spin-polarised, cell with vacuum): 16 min on 16 vCPUs (AMD EPYC).", "Together these used 395 vCPU-hours.", "These runs were for 3 cuts of its faces together."]}}